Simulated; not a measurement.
{"reaction": "CrCl4 → CrCl3 + Cl", "what": "Loss of Cl from chromium tetrachloride as a radical, in the gas", "about": "Each species is calculated as one uncharged molecule in vacuum, in its lowest form found, whatever its form in a real solid, liquid or vapour. Molecules are chosen to fill series, and some have never been made.", "series": ["Loss of Cl from MCl4 as a radical, in the gas", "Loss of X from CrX4 as a radical, in the gas", "Loss of Cl from CrClₙ as a radical, in the gas"], "method": {"program": "The DFT code, in Gaussian basis sets, with all electrons and scalar relativity (X2C).", "structures": "Shapes, conformers and spins were searched with the learned potential OrbMol-v2. The lowest few of each spin were then relaxed in PBE0-D3(BJ), which also gave the harmonic vibrations. That used x2c-TZVPPall on C and H, and the energies' basis on other atoms.", "energies": "Single points on those structures, each with a search for lower electronic states, in x2c-TZVPPall (quadruple zeta from K on) with added diffuse functions, and with no counterpoise correction. Open shells are unrestricted, and so is a singlet where that lowers it. Each species has the spin that is lowest in ωB97M-V, which is the main method. ωB97M(2) is a double hybrid. Its second-order term can fail badly for a partly filled d shell, above all in the first row.", "CCSD(T)": "On restricted Hartree–Fock orbitals, in x2c-TZVPPall, plus MP2's change on going to x2c-QZVPPall with added diffuse functions. Hf to Hg instead have cc-pwCVTZ-PP and cc-pwCVQZ-PP, with core potentials. The valence is correlated, with any shells just under it, and the rest is frozen. It isn't extrapolated to a complete basis.", "thermal_terms": "An ideal gas at 1 bar, of rigid rotors with PBE0-D3(BJ)'s unscaled harmonic vibrations. The entropy of modes under about 100 cm⁻¹ is damped by Grimme's formula. Only one conformer counts, so entropies and free energies of floppy molecules are rough. All the methods share these terms, and the spin–orbit shift.", "charges_and_bond_orders": "Intrinsic charges and spin populations come from the DFT code's own form of intrinsic atomic orbitals, and bond orders are Wiberg–Mayer indices in similar orbitals.", "spin_orbit_coupling": "Only degenerate radicals' first-order lowering is counted, from their PBE0 orbitals, or for a free atom from the DFT code's built-in PBE atom."}, "check_against_measurements": "On 30 measured transition metals' bond enthalpies (nearly all to F, Cl or methyl, and none of them to Zr or Hf), ωB97M-V is off by a mean of 18 kJ/mol (4.8%), and passes the marks that were set beforehand. Its changes between like molecules are 23% off, and 47 of the 49 clear ones have the right sign. The other methods' mean errors are PBE0-D3(BJ) 3.7%, r²SCAN-D4 6.2%, ωB97M(2) 5.3%, CCSD(T) 3.8% on 25. CCSD(T)'s leaves out 1 case with a free Cu atom or opposed spins, withheld by a rule made after this check showed that such values can be far off.", "check_of_the_search": "Of 139 random reactions that were searched again, with 2.5 times the effort and other random starts, 0 of 263 species and 2 of 32 saddles came out over 4 kJ/mol lower. The largest fall in a barrier was 41 kJ/mol (13%). The reaction enthalpies moved by a mean of 0.1 kJ/mol (0.04%). That leaves out 1 whose repeat hadn't ended.", "doubts": ["Some of these results are doubtful; see the notes after them."], "products_less_reactants": {"enthalpy_at_298_K_kJ_per_mol": {"ωB97M-V": 221.8, "PBE0-D3(BJ)": 234.5, "r²SCAN-D4": 292.1, "ωB97M(2)": 274.9, "CCSD(T)": 238.4}, "agreement": "The 5 values agree on its sign. They span 70 kJ/mol, or 32% of ωB97M-V's.", "its_parts_kJ_per_mol": {"ωB97M-V electronic energy": 228.0, "spin–orbit shift": -3.7, "PBE0-D3(BJ) zero-point energy": -5.3, "heating to 298 K": 2.8}, "PBE0-D3(BJ)_entropy_at_298_K_J_per_mol_K": 146, "ωB97M-V_Gibbs_energy_at_1_bar_kJ_per_mol": {"298 K": 178, "500 K": 149, "700 K": 121}, "D3(BJ)_dispersion's_part_of_PBE0's_value_kJ_per_mol": 9.2}, "the_broken_bond_in_PBE0-D3(BJ)": {"ligand": "Cl", "distances_Å": {"Cr–Cl": 2.097}, "bond_order": 0.98, "relaxed_force_constant_N_per_m": 280, "ligand's_intrinsic_charge_e": -0.3, "ligand's_Bader_charge_e": -0.43, "electronic_energy_to_part_the_unrelaxed_fragments_kJ_per_mol": 260, "their_relaxation_afterwards_kJ_per_mol": {"the rest": -19, "the ligand": 0}}, "ceilings_on_the_rate": {"method": "A rough ceiling, as no path was searched: the equilibrium constant, times the rate at which the two products would rejoin if every collision of hard spheres 5 Å across did so, and at most kT/h. A barrier to rejoining, a change of spin or the need to line up makes the real rate lower, perhaps by powers of ten. It's the forward rate alone, in the high-pressure limit, so a small molecule at a reactor's pressure can be far slower, and a surface far faster. The rates aren't checked against measurements, and an error of 10 kJ/mol changes one 8-fold at 300 °C. The methods share their entropies, whose error can be tenfold too, and isn't in the spread.", "200 °C": {"log10_of_the_rate_per_s": {"ωB97M-V": -7.1, "PBE0-D3(BJ)": -8.5, "r²SCAN-D4": -14.8, "ωB97M(2)": -12.9, "CCSD(T)": -8.9}, "spread_across_methods_in_powers_of_ten": 7.8, "in_ωB97M-V": {"set_by": "the products' parting", "ΔH_kJ_per_mol": 222, "log10_of_the_prefactor_of_exp(−ΔH/RT)_per_s": 17.4}}, "300 °C": {"log10_of_the_rate_per_s": {"ωB97M-V": -2.8, "PBE0-D3(BJ)": -4.0, "r²SCAN-D4": -9.3, "ωB97M(2)": -7.7, "CCSD(T)": -4.4}, "spread_across_methods_in_powers_of_ten": 6.4, "in_ωB97M-V": {"set_by": "the products' parting", "ΔH_kJ_per_mol": 222, "log10_of_the_prefactor_of_exp(−ΔH/RT)_per_s": 17.4}}, "400 °C": {"log10_of_the_rate_per_s": {"ωB97M-V": 0.1, "PBE0-D3(BJ)": -0.9, "r²SCAN-D4": -5.3, "ωB97M(2)": -4.0, "CCSD(T)": -1.2}, "spread_across_methods_in_powers_of_ten": 5.5, "in_ωB97M-V": {"set_by": "the products' parting", "ΔH_kJ_per_mol": 222, "log10_of_the_prefactor_of_exp(−ΔH/RT)_per_s": 17.3}}}, "species": [{"species": "CrCl4", "name": "chromium tetrachloride", "formula": "Cl4Cr", "spin": "triplet", "⟨S²⟩_in_ωB97M-V": 2.047, "spins_tried": ["singlet", "triplet"], "electronic_energies_of_other_low_spins_over_this_one_kJ_per_mol": {"broken-symmetry singlet (a mixture of spins, with ⟨S²⟩ = 1.00 in ωB97M-V)": {"ωB97M-V": 57.2, "PBE0-D3(BJ)": 56.1, "r²SCAN-D4": 62.1, "ωB97M(2)": 45.7}}, "starts_relaxed": {"by the learned potential": 22, "by DFT, until clearly higher": 10}, "in_PBE0-D3(BJ)": {"bonds_to_the_centre": [{"ligand": "Cl", "count": 4, "distances_Å": {"Cr–Cl": 2.097}, "bond_order": 0.98, "relaxed_force_constant_N_per_m": 280, "ligand's_intrinsic_charge_e": -0.3}], "angles_degrees": {"Cl–Cr–Cl": [109, 110]}, "centre's_charge_e": {"intrinsic": 1.2, "Bader": 1.72}, "centre's_intrinsic_spin_population": 2.02, "dipole_moment_D": 0.0, "highest_filled_level_eV": -8.91, "orbital_gap_eV": 4.27, "zero_point_energy_kJ_per_mol": 15.1, "entropy_at_298_K_J_per_mol_K": 360, "strongest_harmonic_infrared_bands_[cm⁻¹,km/mol]": [[133, 4], [500, 335]], "atoms_Å": "Cr 0.000 0.000 0.000; Cl -1.407 -0.882 -1.280; Cl 1.862 0.085 -0.961; Cl -0.621 1.941 0.495; Cl 0.169 -1.146 1.748"}}, {"species": "CrCl3", "name": "chromium trichloride", "formula": "Cl3Cr", "spin": "quartet", "⟨S²⟩_in_ωB97M-V": 3.809, "spins_tried": ["doublet", "quartet"], "electronic_energies_of_other_low_spins_over_this_one_kJ_per_mol": {"broken-symmetry doublet (a mixture of spins, with ⟨S²⟩ = 1.76 in ωB97M-V)": {"ωB97M-V": 89.3, "PBE0-D3(BJ)": 81.0, "r²SCAN-D4": 58.1, "ωB97M(2)": 81.9}}, "starts_relaxed": {"by the learned potential": 22, "by DFT, until clearly higher": 10}, "in_PBE0-D3(BJ)": {"bonds_to_the_centre": [{"ligand": "Cl", "count": 3, "distances_Å": {"Cr–Cl": 2.12}, "bond_order": 0.9, "relaxed_force_constant_N_per_m": 263, "ligand's_intrinsic_charge_e": -0.4}], "angles_degrees": {"Cl–Cr–Cl": [120]}, "centre's_charge_e": {"intrinsic": 1.19, "Bader": 1.55}, "centre's_intrinsic_spin_population": 3.19, "dipole_moment_D": 0.33, "highest_filled_level_eV": -8.61, "orbital_gap_eV": 3.98, "zero_point_energy_kJ_per_mol": 9.8, "entropy_at_298_K_J_per_mol_K": 340, "strongest_harmonic_infrared_bands_[cm⁻¹,km/mol]": [[505, 249]], "atoms_Å": "Cr 0.000 0.000 0.000; Cl 0.511 -2.057 0.028; Cl -1.879 0.608 -0.771; Cl 1.467 1.456 0.472"}}, {"species": "Cl", "name": "chlorine atom", "formula": "Cl", "smiles": "[Cl]", "spin": "doublet", "⟨S²⟩_in_ωB97M-V": 0.752}], "notes_on_the_results": {"doubts": ["CCSD(T) is unsure for CrCl3, whose T1 diagnostic is 0.054."]}, "run_times": ["search over shapes, conformers and spins, with the learned potential OrbMol-v2, 2 runs (4 to 5 atoms): 24 to 25 s each on 4 vCPUs (AMD EPYC).", "PBE0-D3(BJ) relaxations and vibrations, in the DFT code, 3 runs (1 to 5 atoms): 5 to 2,606 s each on 4 vCPUs (AMD EPYC, Intel Xeon).", "single points in four functionals, with PBE0's charges and bond orders, in the DFT code, 5 runs (1 to 5 atoms): 7 to 199 s each on 4 vCPUs (AMD EPYC, Intel Xeon).", "CCSD(T) in a triple-zeta basis, and MP2 in a quadruple-zeta one, in the DFT code, 2 runs (4 to 5 atoms): 248 to 507 s each on 8 vCPUs (AMD EPYC).", "CCSD(T) in a triple-zeta basis, and MP2 in a quadruple-zeta one, in the DFT code (1 atoms): 4 s on 4 vCPUs (AMD EPYC).", "PBE0-D3(BJ) single points of the two unrelaxed fragments, in the DFT code (4 atoms): 9 s on 4 vCPUs (AMD EPYC)."]}